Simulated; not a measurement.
{"formula": "BaCa2Ag2Sn2", "space_group": "R-3m", "property": "electron–phonon coupling and superconductivity", "method": {"name": "Harmonic phonons and their coupling to the electrons by linear response in PBEsol, with spin–orbit coupling, and then the isotropic Eliashberg equations, with an assumed μ* of 0.13, the conventional value (arXiv:cond-mat/9604124), which we take at the phonons' root mean square energy", "program": "dft", "known_error": "In our tests on 11 heavy superconductors it gave 0.4 to 3.4 times the measured transition temperatures, and typically 0.8 times."}, "notes": ["The mesh of phonons stands for a supercell 15 Å wide. The electrons' smearing of 0.4 eV, with which the phonons were calculated, can hide a weak charge-density wave. For the sums over the Fermi surface, the phonons and their coupling were interpolated onto a much denser mesh.", "A transition temperature of zero means that none was found down to 0.1 K.", "It's in PBEsol since we don't run r²SCAN's linear response with spin–orbit coupling."], "caution": "Some of these results are doubtful; see the notes after them.", "values": {"electron_phonon_coupling_lambda": 0.13, "lambda_by_the_element_that_moves": {"Ba": 0.03, "Ca": 0.03, "Ag": 0.03, "Sn": 0.04}, "three_lowest_branches_share_of_lambda_percent": 23, "most_strongly_coupled_share_of_the_zone_that_gives_half_of_lambda_percent": 25, "superconducting_temperature_K": 0.0, "superconducting_temperature_at_other_mu_star_K": {"0.10": 0, "0.16": 0}, "superconducting_temperature_anisotropic_K": 0.0, "sommerfeld_coefficient_with_phonon_enhancement_mJ_per_K2_per_mol_of_formula_units": 3.5, "states_of_both_spins_at_fermi_level_per_eV_per_atom": 0.19, "plasma_energy_eV": 1.6, "root_mean_square_fermi_speed_1e6_m_per_s": 0.39, "coupling_weighted_logarithmic_mean_phonon_energy_meV": 10, "coupling_weighted_root_mean_square_phonon_energy_meV": 13, "lambda_times_mean_square_phonon_energy_meV2": 22, "phonon_energy_below_which_half_of_lambda_lies_meV": 9.3, "highest_phonon_energy_meV": 25}, "structure": {"cell": {"a": 4.972, "c": 29.442}, "sites": [["Ba", "3a", 0, 0, 0], ["Ca", "6c", 0, 0, 0.1299], ["Ag", "6c", 0, 0, 0.4156], ["Sn", "6c", 0, 0, 0.2486]], "relaxed_in": "r²SCAN", "starting_structure": "a calculated one from the Alexandria database"}, "ground_state": {"method": "r²SCAN", "program": "dft", "energy_above_hull_meV_per_atom": 8, "magnetic_order": "none"}, "notes_on_the_results": {"notes": ["The values aren't for the structure given, but for the one to which it relaxes again in PBEsol without spin–orbit coupling, where its volume is 4.1% smaller.", "With an eighth of the points on the mesh for the Fermi surface, λ comes out 2% higher. The full mesh's density of states is within 3% of the converged one. The phonons' own mesh wasn't refined. At q = (0, 0, 1.5) and q = (0.5, 0, 0.5) in the reciprocal axes of the cell that is given, where a distortion would double the primitive cell, the phonons are merely interpolated, so an instability there could be missed.", "The remaining notes are on the crystal's structure and ground state.", "The ground state's bands, in r²SCAN, touch or overlap only slightly, and that functional can close a real gap."]}, "run_times": {"this_property": ["PBEsol single point, 2 runs (7 atoms): 7 s (49 k-points) and 12 s (500 k-points) on 4 vCPUs (Intel Xeon).", "PBEsol relaxation (7 atoms, 242 k-points, 5 steps): 21 s on 4 vCPUs (Intel Xeon).", "PBEsol+SOC DFPT electron–phonon coupling with its ground state, Boltzmann resistivity and Eliashberg equations (7 atoms, 128 k-points, 16-point q-mesh, 3,456-point fine k- and q-mesh): 48 min on 60 vCPUs (Intel Xeon).", "Together these used 48 vCPU-hours."]}}